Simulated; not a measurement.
{"material": "amorphous SiO₂/largely crystalline HfO₂ with an oxide layer of 75% B and 25% Ce", "family": "dipole layers between amorphous silica and largely crystalline hafnia", "design": {"dopant": "B", "codopant": "Ce", "share": 25}, "added_cations_1e14_per_cm2": {"B": 5.44, "Ce": 1.81}, "method": "Learned potentials made this structure. NEP89 quenched the two films, and PET-MAD relaxed them, and then, with every mass set to 25 u, melted the middle of the stack at 5000 K, held it at 3200 K for 4.5 ps, cooled it to 1400 K in 9 ps and then to 100 K, and relaxed it. r²SCAN at 500 eV (PAW, Γ point, dipole correction) then relaxed it for up to 12 steps, towards 0.12 eV/Å. Atoms tagged 0 stayed where the potentials put them, and those tagged 2 moved as one body. The undoped stacks' and crystalline oxides' values were calculated beforehand in the DFT code, with the same PAW files. A threshold shift is the vacuum step of a blank, which is the same stack with a layer of HfO₂, less this stack's.", "check_against_measurements": "This method missed its check: for six elements, differences between mean shifts were 0.32 V off, where 0.25 was allowed and predicting no change gives 0.44. That supports a large change's direction, and not its size. The other quantities are unchecked. No measured shift was compared for B. No measured shift was compared for Ce.", "limits": "There is no silicon channel, gate metal or fixed charge, and the layer was put at the interface by hand. The potentials have no explicit long-range electrostatics. PET-MAD's energies favour large dipoles more than r²SCAN's do, so it probably exaggerates differences between layers. The slab's free faces can set its gap. The melt's height is fixed by an assumed volume for each oxide, which the added thickness mostly repeats.", "note": "This is one small glass. Its step scatters from glass to glass by 0.6 to 1.2 V, depending on the layer, so only the mean of many is a prediction. A state's shares are as the DFT code divides it among the atoms, and another division would give other shares.", "zero_of_the_shifts": "The blank only adds HfO₂ to HfO₂, which should shift nothing, yet its vacuum step lies 0.26 ± 0.05 V from that of the stack with no layer, for an unknown cause. So the zero of these shifts is unsure by about that much, and those from the blank were mostly more negative than the measured ones.", "threshold_shift_of_all_cells_V": {"mean": -0.508, "standard_error": 0.073, "cells": 122, "mean_from_the_stack_with_no_layer": -0.241}, "left_out_of_the_mean_because": "the gap was under 0.2 eV", "r2SCAN": {"vacuum_step_hafnia_less_silica_eV": 0.143, "slab_gap_eV": 0.096, "highest_filled_state_shares": {"O": 0.96, "Si": 0.0, "Hf": 0.04, "Ce": 0.0, "B": 0.0}, "lowest_empty_state_shares": {"O": 0.04, "Si": 0.0, "Hf": 0.0, "Ce": 0.95, "B": 0.0}, "threshold_shift_V": -1.433, "largest_force_left_eV_per_angstrom": 0.051, "dopants": {"B": {"effective_coordination_number": 3.13, "oxygen_bond_angstrom": 1.388, "share_of_its_oxygens_on_Si": 0.33, "share_of_its_oxygens_on_Hf": 0.61}, "Ce": {"effective_coordination_number": 5.17, "oxygen_bond_angstrom": 2.249, "share_of_its_oxygens_on_Si": 0.2, "share_of_its_oxygens_on_Hf": 0.8}}, "Si_O_Si_bridges": 44, "oxygens_on_one_Si": 8, "O_O_bonds": 0}, "structure_from_the_learned_potentials": {"cell_angstrom": [10.5, 10.5, 29.0], "elements": "O Si O Si O O O Si Si Si Si O O O O O O O Si O O O O O O O O Si Si O O O Si Si Si Si O O O O O Si O Si Si O O Si O O O Si Si Si O O Si O O O O O O O O O O Si Si O O Si O O O Hf Hf O O O O Hf Hf O O Hf O O O Hf Hf O Hf O O O O O O Hf Hf Hf O Hf Hf O O O O O O O O O Hf Hf Hf O O O O Hf Hf O O O Hf O O Hf O Hf Hf O Hf O O O O Hf O O O O O O Ce O O Ce O O B B O O O B B O B B O O O", "tags": "000111001000100001110011001000101100001100001110000111111100111110111110122111221122221221111121112222111211111111122221222222111121212122122222111111111111111111111", "positions_angstrom": [[5.39, 8.342, 5.87], [2.246, 3.444, 5.954], [2.34, 6.485, 7.938], [2.778, 7.449, 11.634], [9.077, 5.276, 10.728], [3.48, 8.705, 12.382], [1.194, 2.421, 5.236], [0.856, 8.887, 6.452], [7.762, 4.534, 10.112], [4.861, 2.137, 6.568], [2.404, 6.354, 6.309], [0.125, 1.775, 7.561], [7.225, 0.489, 10.286], [1.341, 10.381, 6.015], [5.27, 7.155, 8.186], [6.27, 3.005, 6.58], [5.158, 4.375, 8.429], [3.231, 3.686, 9.943], [2.074, 1.107, 11.095], [3.937, 6.456, 11.088], [3.773, 2.955, 5.661], [7.704, 4.504, 8.464], [10.44, 8.255, 12.536], [4.091, 4.341, 12.282], [3.962, 6.274, 5.94], [1.108, 8.76, 8.05], [2.233, 8.105, 10.265], [6.443, 4.4, 7.433], [5.823, 9.786, 6.484], [7.312, 9.922, 5.895], [7.108, 2.77, 14.846], [1.628, 7.661, 5.714], [5.096, 5.53, 11.725], [6.89, 1.918, 10.962], [0.986, 2.712, 8.541], [5.941, 8.342, 9.041], [6.418, 5.698, 6.441], [5.719, 9.681, 8.112], [3.498, 0.352, 10.854], [1.795, 6.846, 12.754], [4.353, 1.982, 8.12], [0.433, 1.247, 6.058], [5.031, 0.62, 6.01], [8.786, 10.09, 6.448], [10.197, 9.787, 12.109], [5.094, 8.724, 10.359], [5.827, 6.398, 12.925], [1.553, 7.498, 8.952], [9.752, 8.802, 6.184], [9.444, 0.815, 5.596], [1.853, 4.984, 5.619], [2.722, 3.854, 11.474], [0.133, 5.124, 10.239], [7.034, 5.755, 13.845], [1.064, 0.103, 11.837], [2.318, 2.404, 12.068], [4.475, 9.718, 11.475], [5.466, 2.446, 10.405], [0.121, 3.906, 9.189], [8.699, 10.322, 8.063], [7.516, 8.414, 9.439], [6.342, 5.156, 10.729], [6.898, 2.05, 12.599], [0.376, 6.561, 9.552], [1.491, 1.67, 9.694], [2.088, 3.343, 7.553], [1.34, 4.749, 11.31], [8.24, 9.903, 9.582], [4.556, 3.108, 9.242], [7.998, 2.982, 10.488], [5.485, 10.084, 12.641], [5.295, 6.881, 6.584], [6.075, 7.847, 16.476], [7.796, 0.546, 23.76], [7.468, 9.296, 21.946], [7.2, 5.85, 19.539], [2.138, 0.431, 16.234], [1.256, 7.394, 19.834], [10.237, 0.551, 23.709], [4.94, 9.302, 21.75], [6.806, 4.01, 20.138], [9.466, 0.496, 17.974], [1.106, 4.046, 22.235], [2.545, 4.045, 23.762], [4.986, 7.551, 23.708], [8.942, 5.796, 23.335], [9.181, 10.496, 15.82], [7.796, 4.046, 23.764], [2.219, 2.296, 21.947], [7.708, 8.932, 16.23], [10.256, 7.265, 18.028], [3.818, 10.448, 15.164], [7.192, 2.199, 19.414], [8.93, 1.326, 19.604], [2.546, 0.545, 23.761], [3.283, 2.13, 16.388], [7.645, 9.804, 17.946], [6.227, 0.569, 20.112], [7.468, 2.298, 21.948], [3.691, 5.796, 23.336], [3.692, 9.295, 23.335], [6.356, 4.048, 22.236], [4.195, 4.248, 16.242], [2.3, 5.647, 19.124], [1.867, 9.292, 19.377], [2.218, 9.296, 21.947], [5.464, 2.293, 18.146], [6.446, 7.614, 20.007], [9.268, 7.54, 16.224], [1.36, 4.081, 20.095], [3.874, 7.134, 15.246], [6.359, 5.299, 15.233], [6.509, 10.144, 15.149], [1.174, 0.518, 20.128], [1.732, 2.279, 19.317], [1.105, 0.546, 22.236], [8.942, 2.297, 23.337], [10.237, 4.052, 23.705], [10.191, 2.303, 21.751], [8.046, 2.488, 17.495], [7.797, 7.546, 23.761], [1.106, 7.546, 22.233], [8.941, 9.296, 23.336], [2.546, 7.545, 23.759], [10.19, 9.305, 21.749], [10.19, 5.805, 21.75], [5.548, 9.32, 19.432], [4.904, 0.076, 17.812], [9.003, 6.187, 19.014], [4.907, 6.113, 16.641], [2.218, 5.795, 21.947], [7.711, 4.137, 16.356], [6.356, 7.546, 22.235], [2.111, 9.418, 17.406], [6.355, 0.546, 22.235], [6.696, 5.264, 17.702], [7.469, 5.795, 21.949], [10.237, 7.551, 23.706], [0.789, 1.475, 17.635], [3.691, 2.295, 23.337], [4.941, 2.302, 21.753], [4.986, 4.05, 23.708], [4.987, 0.548, 23.707], [4.94, 5.805, 21.751], [10.286, 9.229, 18.487], [7.475, 4.348, 13.109], [4.847, 8.695, 14.382], [8.157, 6.876, 14.156], [9.145, 5.204, 15.648], [5.478, 1.342, 15.861], [0.065, 6.65, 14.337], [9.419, 10.439, 13.408], [9.964, 0.091, 14.677], [4.6, 1.269, 18.474], [3.481, 1.363, 19.214], [2.642, 3.728, 18.017], [3.734, 8.782, 19.507], [9.331, 6.526, 15.047], [3.358, 3.434, 16.89], [1.203, 6.064, 17.588], [7.172, 3.045, 13.494], [0.561, 7.257, 13.248], [0.796, 0.295, 14.824], [9.416, 9.786, 10.688], [4.066, 6.146, 18.432]]}, "structure_after_r2SCAN": {"cell_angstrom": [10.5, 10.5, 29.0], "elements": "O Si O Si O O O Si Si Si Si O O O O O O O Si O O O O O O O O Si Si O O O Si Si Si Si O O O O O Si O Si Si O O Si O O O Si Si Si O O Si O O O O O O O O O O Si Si O O Si O O O Hf Hf O O O O Hf Hf O O Hf O O O Hf Hf O Hf O O O O O O Hf Hf Hf O Hf Hf O O O O O O O O O Hf Hf Hf O O O O Hf Hf O O O Hf O O Hf O Hf Hf O Hf O O O O Hf O O O O O O Ce O O Ce O O B B O O O B B O B B O O O", "tags": "000111001000100001110011001000101100001100001110000111111100111110111110122111221122221221111121112222111211111111122221222222111121212122122222111111111111111111111", "positions_angstrom": [[5.39, 8.342, 5.87], [2.246, 3.444, 5.954], [2.34, 6.485, 7.938], [2.929, 7.446, 11.576], [9.1, 5.25, 10.727], [3.56, 8.713, 12.365], [1.194, 2.421, 5.236], [0.856, 8.887, 6.452], [7.811, 4.478, 10.104], [4.861, 2.137, 6.568], [2.404, 6.354, 6.309], [0.125, 1.775, 7.561], [7.287, 0.431, 10.288], [1.341, 10.381, 6.015], [5.27, 7.155, 8.186], [6.27, 3.005, 6.58], [5.158, 4.375, 8.429], [3.281, 3.662, 9.972], [2.125, 1.094, 11.066], [4.106, 6.462, 11.067], [3.773, 2.955, 5.661], [7.704, 4.504, 8.464], [10.603, 8.157, 12.439], [4.111, 4.335, 12.299], [3.962, 6.274, 5.94], [1.108, 8.76, 8.05], [2.34, 8.072, 10.215], [6.443, 4.4, 7.433], [5.823, 9.786, 6.484], [7.312, 9.922, 5.895], [7.339, 2.672, 14.794], [1.628, 7.661, 5.714], [5.176, 5.469, 11.74], [6.96, 1.871, 10.932], [0.986, 2.712, 8.541], [5.941, 8.342, 9.041], [6.418, 5.698, 6.441], [5.719, 9.681, 8.112], [3.569, 0.375, 10.845], [1.978, 6.782, 12.676], [4.353, 1.982, 8.12], [0.433, 1.247, 6.058], [5.031, 0.62, 6.01], [8.786, 10.09, 6.448], [10.298, 9.678, 12.026], [5.131, 8.745, 10.36], [5.976, 6.294, 12.923], [1.553, 7.498, 8.952], [9.752, 8.802, 6.184], [9.444, 0.815, 5.596], [1.853, 4.984, 5.619], [2.747, 3.832, 11.494], [0.157, 5.111, 10.252], [7.236, 5.653, 13.784], [1.131, 0.034, 11.731], [2.345, 2.372, 12.07], [4.542, 9.747, 11.483], [5.54, 2.413, 10.374], [0.121, 3.906, 9.189], [8.699, 10.322, 8.063], [7.525, 8.375, 9.401], [6.388, 5.047, 10.734], [6.986, 1.994, 12.564], [0.399, 6.562, 9.588], [1.53, 1.679, 9.677], [2.088, 3.343, 7.553], [1.357, 4.705, 11.311], [8.275, 9.844, 9.569], [4.594, 3.093, 9.249], [8.074, 2.919, 10.434], [5.583, 10.088, 12.621], [5.295, 6.881, 6.584], [6.329, 7.719, 16.269], [8.103, 0.477, 23.601], [7.775, 9.227, 21.787], [7.554, 5.779, 19.455], [2.306, 0.39, 16.106], [1.546, 7.308, 19.678], [10.544, 0.482, 23.55], [5.246, 9.233, 21.591], [7.124, 3.934, 19.983], [9.731, 0.388, 17.887], [1.413, 3.977, 22.076], [2.852, 3.976, 23.603], [5.293, 7.482, 23.549], [9.249, 5.727, 23.176], [9.385, 10.41, 15.723], [8.103, 3.977, 23.605], [2.526, 2.227, 21.788], [7.957, 8.833, 16.113], [10.582, 7.16, 17.877], [4.024, 10.382, 15.056], [7.484, 2.112, 19.307], [9.174, 1.152, 19.525], [2.853, 0.476, 23.602], [3.512, 2.049, 16.252], [7.921, 9.648, 17.837], [6.481, 0.509, 19.957], [7.775, 2.228, 21.789], [3.998, 5.726, 23.177], [3.998, 9.225, 23.176], [6.663, 3.978, 22.077], [4.494, 4.127, 16.13], [2.585, 5.563, 19.027], [2.146, 9.216, 19.234], [2.525, 9.227, 21.788], [5.768, 2.198, 17.96], [6.753, 7.534, 19.851], [9.517, 7.445, 16.098], [1.622, 4.004, 19.948], [4.075, 7.027, 15.204], [6.593, 5.161, 15.162], [6.697, 10.049, 15.072], [1.467, 0.443, 19.968], [2.038, 2.205, 19.204], [1.412, 0.477, 22.077], [9.249, 2.228, 23.178], [10.544, 3.982, 23.546], [10.498, 2.234, 21.592], [8.384, 2.406, 17.422], [8.104, 7.477, 23.602], [1.413, 7.477, 22.074], [9.248, 9.227, 23.177], [2.853, 7.476, 23.6], [10.497, 9.236, 21.59], [10.496, 5.736, 21.591], [5.812, 9.227, 19.359], [5.226, -0.02, 17.658], [9.337, 6.058, 18.839], [5.175, 5.994, 16.578], [2.525, 5.726, 21.788], [7.967, 4.05, 16.314], [6.662, 7.477, 22.076], [2.391, 9.378, 17.254], [6.662, 0.476, 22.076], [6.975, 5.226, 17.615], [7.776, 5.726, 21.79], [10.544, 7.482, 23.547], [1.046, 1.398, 17.508], [3.998, 2.226, 23.178], [5.248, 2.233, 21.594], [5.293, 3.981, 23.549], [5.294, 0.479, 23.548], [5.246, 5.736, 21.592], [10.593, 9.127, 18.332], [7.672, 4.252, 13.036], [5.025, 8.569, 14.341], [8.348, 6.785, 14.067], [9.363, 5.103, 15.544], [5.661, 1.237, 15.712], [0.254, 6.528, 14.221], [9.536, 10.322, 13.329], [10.14, 0.001, 14.569], [4.916, 1.17, 18.332], [3.786, 1.266, 19.05], [2.931, 3.639, 17.904], [4.008, 8.676, 19.319], [9.535, 6.428, 14.956], [3.628, 3.341, 16.778], [1.534, 5.976, 17.449], [7.351, 2.969, 13.45], [0.736, 7.167, 13.154], [0.974, 0.208, 14.672], [9.478, 9.662, 10.629], [4.366, 6.022, 18.357]]}, "run_times": ["melt and quench of 2 cells with the learned potential PET-MAD, 64 runs (165 atoms): 2,127 to 4,550 s each on 4 vCPUs (AMD EPYC, Intel Xeon).", "r²SCAN relaxation, 126 runs (165 atoms): 375 to 9,217 s each on 16 vCPUs (AMD EPYC, Intel Xeon).", "HSE06 single point, 3 runs (165 atoms): 893 to 955 s each on 16 vCPUs (Intel Xeon).", "r²SCAN relaxation, with no result as it passed its time limit: 21,604 s on 16 vCPUs (Intel Xeon)."]}